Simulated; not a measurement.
{"formula": "MgFeV(P2O7)2", "space_group": "P1", "property": "magnetic ordering temperature, exchange couplings and magnons", "method": {"name": "r²SCAN+U (U = 2.5 eV on Fe and 1 eV on V) fit to collinear orders' energies, with a classical Monte Carlo", "program": "The DFT code and UppASD 6.0.2", "known_error": "On oxides and fluorides with a U it was mostly too low, and came within a quarter of the measured ordering temperature for 7 of 9 in our first test but only 1 of 11 in a second, where it gave 0.1 to 2 times the measured one, and it was far too high for a ferromagnetic iodide."}, "notes": ["These values belong to the calculated collinear order, which may well not be the real one, and another order would have others.", "The couplings are from the energies of collinear orders, with the relaxed crystal held. 15 runs were made, in cells of up to 42 atoms. The k-meshes have 20 to 48 points.", "The model leaves out anisotropy, which can hold a collinear order against a small gain.", "The Curie–Weiss temperature is much rougher than an ordering temperature, and can have the wrong sign where couplings compete.", "A coupling's neighbours are the number of such pairs that an atom of its first site has, on average.", "With a U the couplings and magnons may still be too strong. Classical spins order too low, which can hide that in the temperature.", "The remaining notes are on the crystal's structure and ground state.", "In our tests on oxides, the gap in r²SCAN with a U missed measured ones by 0.5 eV on average, and was about as often too wide as too narrow.", "r²SCAN+U can choose the wrong magnetic order, or give one to a crystal that really has none."], "caution": "Some of these results are doubtful; see the notes after them.", "values": {"neel_temperature_K": null, "mean_field_temperature_K": null, "curie_weiss_temperature_K": -5.0, "model_keeps_the_order": false, "magnon_bandwidth_meV": null, "mean_spins_with_what_they_induce_μB": {"Fe": 5.0, "V": 2.0}, "chief_couplings": [{"pair": "Fe–Fe", "distance_Å": 4.85, "neighbours": 2, "spins": "opposed", "J_meV": -0.84}, {"pair": "V–V", "distance_Å": 4.85, "neighbours": 2, "spins": "opposed", "J_meV": 0.15}, {"pair": "Fe–V", "distance_Å": 4.94, "neighbours": 1, "spins": "opposed", "J_meV": -0.36}, {"pair": "Fe–V", "distance_Å": 5.06, "neighbours": 1, "spins": "opposed", "J_meV": 0.06}, {"pair": "Fe–V", "distance_Å": 5.33, "neighbours": 1, "spins": "opposed", "J_meV": 0.43}, {"pair": "Fe–V", "distance_Å": 5.75, "neighbours": 1, "spins": "opposed", "J_meV": -0.56}, {"pair": "Fe–V", "distance_Å": 6.23, "neighbours": 1, "spins": "parallel", "J_meV": 0.58}]}, "structure": {"cell": {"a": 4.849, "b": 6.981, "c": 8.017, "alpha": 91.5, "beta": 90.49, "gamma": 112.46}, "sites": [["Mg", "1a", -0.1758, -0.0242, 0.0025], ["Fe", "1a", 0.5921, 0.9026, 0.4], ["V", "1a", 0.1623, 0.4607, 0.8789], ["P", "1a", -0.0253, 0.654, 0.2114], ["P", "1a", 0.2035, 0.1151, 0.6076], ["P", "1a", 0.5525, 0.2412, 0.0983], ["P", "1a", 0.7931, 0.7078, 0.7095], ["O", "1a", 0.1275, 0.6504, 0.0474], ["O", "1a", 0.1827, 0.6914, 0.3583], ["O", "1a", 0.2898, 0.3178, 0.7048], ["O", "1a", 0.2508, 0.2448, 0.0472], ["O", "1a", 0.467, 0.0583, 0.5681], ["O", "1a", 0.5314, 0.0464, 0.1869], ["O", "1a", 0.592, 0.6909, 0.861], ["O", "1a", 0.6475, 0.6966, 0.5419], ["O", "1a", 0.7135, 0.4284, 0.2262], ["O", "1a", 0.7459, 0.2461, 0.946], ["O", "1a", 0.8148, 0.8045, 0.2011], ["O", "1a", 0.9826, 0.581, 0.7164], ["O", "1a", 1.0033, 0.0952, 0.458], ["O", "1a", 1.0117, 0.951, 0.7489]], "relaxed_in": "r²SCAN+U (U = 2.5 eV on Fe and 1 eV on V)", "starting_structure": "a calculated one from the Alexandria database"}, "ground_state": {"method": "r²SCAN+U", "program": "dft", "energy_above_hull_meV_per_atom": 37, "magnetic_order": "antiferromagnetic"}, "notes_on_the_results": {"notes": ["They are fitted to E = −Σ J e·e over pairs of unit vectors, so a positive J favours parallel spins. There are 7 couplings, out to 6.2 Å, which take in those of longer bonds. The fit misses the energies by 0.02 meV per spin, where those energies span 1.6 meV per spin.", "All of one atom's couplings add up to: Fe +2.70, V +0.72 meV. In such a sum each counts as positive where it favours this order. In the model, parallel spins lie 1.1 meV per spin above this order, with the structure held.", "Cooled in UppASD, the model ends in another collinear order, 0.49 meV per spin below this order. That gain is 36.4% of the cooled state's energy. In that state the Fe–V pairs at 5.06 Å that are opposed in this order have a mean cosine of +1.00, and the Fe–V pairs at 5.33 Å that are opposed in this order have a mean cosine of +1.00.", "In a classical Monte Carlo (UppASD) the cooled state orders at 7.2 K, against 11 K in mean field. Since that state isn't the collinear order that was calculated, neither of its temperatures is given as a value.", "With the same couplings, quantum spins that all had one S would have mean-field and Curie–Weiss temperatures (S + 1)/S times as large as these classical ones. But the model's moments differ in size, and if the real spins do too, no such factor holds.", "The remaining notes are on the crystal's structure and ground state.", "The crystal's relaxation moved far from the starting structure."]}, "run_times": {"this_property": ["r²SCAN+U single point, 15 runs (spin-polarised): from 17 s (21 atoms, 48 k-points) to 53 s (42 atoms, 36 k-points) on 16 vCPUs, summing to 8.4 min.", "UppASD, classical Heisenberg Monte Carlo temperature scan with the model's ground state (4 spins and 14 couplings per cell, supercells of some thousands of spins): 32 s on 16 vCPUs (AMD EPYC).", "Together these used 2.4 vCPU-hours."]}}